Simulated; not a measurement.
{"formula": "Bi2SnTe4", "space_group": "R-3m", "property": "surface energy and band edges", "of": {"face": "(1 0 -1 10)", "termination": "Te, with Bi at 0.19 Å beneath it as cut"}, "method": {"name": "r²SCAN+rVV10 on a slab, with HSE06 for the band edges that are marked so", "program": "dft", "known_error": "In our tests on ten faces, ionisation energies were on average 0.4 eV off in HSE06 and 0.8 in r²SCAN, and up to 1.1 and 1.7 too low (MgO), and seven faces' affinities 0.3 and 0.4 eV off on average, and up to 0.9 and 1.2; the surface energy is untested."}, "notes": ["Layers, chains or molecules can stay where the learned potential left them, with forces under the limit, so the outer atoms' moves are unsure.", "The cut breaks 4.8 Bi–Te (3.06 to 3.27 Å) and 2.4 Sn–Te (3.15 Å) bonds per nm², for the two new faces together.", "The slab is bare and stoichiometric. A learned potential (PET-OMat) chose its cut and starting positions, from which r²SCAN+rVV10 relaxed it, with its middle held. A reconstruction may have been missed.", "The remaining notes are on the crystal's structure and ground state.", "Without spin–orbit coupling, the gap in r²SCAN+rVV10 of a compound of Pb, Bi or Po can be far wider than the real one, as it is in PbTe and Bi₂Te₃.", "With spin–orbit coupling a gap in r²SCAN+rVV10 is usually too narrow, so it needn't be nearer the real one than the gap without."], "caution": "Some of these results are doubtful; see the notes after them.", "structure": {"cell": {"a": 4.416, "c": 42.382}, "sites": [["Bi", "6c", 0, 0, 0.4253], ["Sn", "3a", 0, 0, 0], ["Te", "6c", 0, 0, 0.132], ["Te", "6c", 0, 0, 0.2897]], "relaxed_in": "r²SCAN+rVV10", "starting_structure": "a calculated one from the Materials Project", "slab": {"atoms": 42, "thickness_A": 17.0, "surface_cell": {"a": 4.42, "b": 19.03, "gamma": 90.0}}}, "values": {"surface_energy_J_per_m2": 0.36, "ionisation_energy_eV": 4.74, "electron_affinity_eV": 4.05, "ionisation_energy_hse06_eV": 4.82, "electron_affinity_hse06_eV": 4.0, "gap_at_face_eV": 0.7, "tensile_surface_stress_averaged_over_directions_N_per_m": 0.0, "outer_atoms_move_out_from_slab_middle_A": {"Te": -0.08}}, "ground_state": {"method": "r²SCAN+rVV10", "program": "dft", "energy_above_hull_meV_per_atom": 0, "magnetic_order": "none"}, "notes_on_the_results": {"notes": ["The values leave out spin–orbit coupling, which takes the crystal's gap from 0.70 to 0.00 eV, and can move both band edges. If it inverts the bands, the real face may have states that cross the gap.", "The remaining notes are on the crystal's structure and ground state.", "Learned potentials relaxed some other structures of this formula and put them higher, and DFT didn't calculate them, so one may still be lower."]}, "run_times": {"this_property": ["The learned potential PET-OMat, first guess at the structure, which DFT may not use (7 atoms): 11 s on 4 vCPUs (AMD EPYC).", "The learned potential PET-OMat, screening and relaxations of candidate slabs, 3 runs (at most 128 atoms): from 47 s (1 face) to 3.1 min (15 faces) on 16 vCPUs (AMD EPYC), summing to 4.7 min.", "r²SCAN+rVV10 relaxation in a fixed cell (7 atoms, 25 k-points, cell with vacuum, 4 steps): 8 s on 4 vCPUs (AMD EPYC).", "r²SCAN+rVV10 relaxation in a fixed cell, 7 runs (cell with vacuum): from 12 s (14 atoms, 25 k-points, 4 steps) to 3.0 min (84 atoms, 6 k-points, 7 steps) on 16 vCPUs (AMD EPYC), summing to 8.2 min.", "r²SCAN+rVV10 single point, 7 runs: from 7 s (7 atoms, 16 k-points, cell with vacuum) to 36 s (28 atoms, 4 k-points, cell with vacuum) on 4 vCPUs (AMD EPYC), summing to 2.1 min.", "r²SCAN+rVV10 single point, 9 runs: from 10 s (7 atoms, 154 k-points) to 2.3 min (84 atoms, 8 k-points, cell with vacuum) on 16 vCPUs (AMD EPYC), summing to 6.7 min.", "r²SCAN+rVV10 single point with band energies, 4 runs (cell with vacuum): from 10 s (14 atoms, 49 k-points, bands at 16 k-points) to 4.6 min (84 atoms, 8 k-points, bands at 17 k-points) on 16 vCPUs (AMD EPYC), summing to 8.4 min.", "r²SCAN+rVV10 single point with band energies (7 atoms, 100 k-points, bands at 1 k-point): 7 s on 4 vCPUs (AMD EPYC).", "HSE06 single point with band energies (7 atoms, 100 k-points, bands at 6 k-points): 28 s on 16 vCPUs (AMD EPYC).", "HSE06 single point, 4 runs (cell with vacuum): from 13 s (7 atoms, 16 k-points) to 2.7 min (56 atoms, 2 k-points) on 16 vCPUs (AMD EPYC), summing to 5.6 min.", "Together these used 9.3 vCPU-hours.", "These runs were for 4 cuts of its faces together."]}}